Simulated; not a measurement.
{"formula": "SrCaLaSbO6", "space_group": "Pc", "property": "Bader charges", "method": {"name": "r²SCAN, with Bader's analysis of the density", "program": "our DFT code", "known_error": "In our tests on over 100 crystals, our DFT code's and VASP's mean charges of an element differed by 0.01 e in the median, and by about 0.3 e at most, in perchlorates, where our DFT code's match a calculation with all the electrons."}, "notes": ["A Bader charge is not an oxidation state: in a salt it's usually smaller, and in an alloy it also counts how the atoms share the space.", "Our own script averages the atoms' charges, and gives any maximum of the density on a bond between two like atoms of a non-metal or metalloid to those atoms.", "The values leave out spin–orbit coupling.", "The remaining notes are on the crystal's structure and ground state.", "The gap in r²SCAN is typically 20 to 30% too narrow, by our tests."], "values": {"mean_charges_e": {"Sr": 1.62, "Ca": 1.57, "La": 2.16, "Sb": 3.03, "O": -1.4}, "mean_basin_volumes_Å3": {"Sr": 16.6, "Ca": 11.0, "La": 18.7, "Sb": 8.8, "O": 14.3}}, "structure": {"cell": {"a": 5.767, "b": 5.931, "c": 10.051, "beta": 124.88}, "sites": [["Sr", "2a", 0, 0.2077, 0], ["Ca", "2a", 0.2615, 0.2449, 0.7501], ["La", "2a", 0.5228, 0.3019, 0.4978], ["Sb", "2a", 0.7616, 0.2488, 0.2505], ["O", "2a", 0.0984, 0.2163, 0.4804], ["O", "2a", 0.4425, 0.291, 0.0194], ["O", "2a", 0.5315, 0.0674, 0.3018], ["O", "2a", 0.6254, 0.481, 0.8066], ["O", "2a", 0.878, 0.0326, 0.6934], ["O", "2a", 0.9918, 0.4433, 0.2071]], "relaxed_in": "r²SCAN", "starting_structure": "a calculated one from the Alexandria database"}, "ground_state": {"method": "r²SCAN", "program": "our DFT code", "energy_above_hull_meV_per_atom": 0, "magnetic_order": "none"}, "run_times": {"this_property": ["Our DFT code, r²SCAN single point with Bader charges (20 atoms, 150 k-points): 20 s on 16 vCPUs (AMD EPYC)."]}}